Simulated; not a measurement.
{"formula": "SrAlF5", "space_group": "P2_1/c", "property": "point defect", "of": {"defect": "interstitial Al"}, "method": {"name": "DD-RSH-CAM supercell at one k-point, with the atoms held where r²SCAN left them after a search in PBEsol, and corrected for its size", "program": "VASP 6.6.1, with our DFT code for the band gap and the permittivities, and pydefect 0.10.1 for the correction"}, "notes": ["Charges from +3 to +1 were calculated, in a supercell of 112 atoms whose images lie 11.6 Å apart. There, at one mean-value k-point, away from Γ, VASP relaxed eight defect structures with PBEsol, and then, with r²SCAN, the best at each charge that the defect held. A relaxation stops, often at its first step in the second functional, once it is predicted to gain under 4 meV more in the first or 8 meV in the second, and that gain is counted. One that runs out of steps may have up to 50 meV left. The size correction (after Kumagai and Oba) uses a static permittivity of 6.6 to 7.2 by axis.", "Only its likeliest places were calculated, so a lower one may have been missed.", "The remaining notes are on the crystal's structure and ground state.", "The gap of a halide in r²SCAN is typically 25 to 35% too narrow, by our tests."], "caution": "Some of these results are doubtful; see the notes after them.", "structure": {"cell": {"a": 8.93, "b": 7.446, "c": 13.425, "beta": 127.51}, "sites": [["Sr", "4e", 0.1752, 0.2183, 0.3595], ["Sr", "4e", 0.2642, 0.7202, 0.5395], ["Al", "4e", 0.2961, 0.206, 0.6641], ["Al", "4e", 0.3052, 0.6962, 0.3133], ["F", "4e", 0.0747, 0.2142, 0.6367], ["F", "4e", 0.1179, 0.7303, 0.1507], ["F", "4e", 0.1517, 0.5616, 0.3314], ["F", "4e", 0.2226, 0.611, 0.8489], ["F", "4e", 0.2295, 0.0511, 0.5428], ["F", "4e", 0.2392, 0.1111, 0.0604], ["F", "4e", 0.3704, 0.0122, 0.7757], ["F", "4e", 0.3978, 0.1628, 0.3023], ["F", "4e", 0.458, 0.6901, 0.7865], ["F", "4e", 0.4906, 0.6811, 0.4766]], "relaxed_in": "r²SCAN", "starting_structure": "a measured one from the Crystallography Open Database"}, "values": {"stable_charges": null, "transition_levels": null}, "ground_state": {"method": "r²SCAN", "program": "our DFT code", "energy_above_hull_meV_per_atom": 0, "magnetic_order": "none"}, "notes_on_the_results": {"notes": ["VASP then ran DD-RSH-CAM on three of the defect's structures and on the perfect cell, with the atoms held. Those are the states that were stable in r²SCAN or might become so, and the hybrid hasn't tested any other charge. The valence-band top is the perfect cell's highest level, moved by r²SCAN's step from its k-point to the true top, and the gap of 14.2 eV is DD-RSH-CAM's by our DFT code. DD-RSH-CAM's share of exact exchange falls from 100% at short range to 48% at long range, which is the inverse of the crystal's electronic permittivity, and is half way between at 0.3 Å.", "Its levels in DD-RSH-CAM aren't settled, since not every run finished soundly.", "Counting from the valence-band top, the study from r²SCAN's energies, in HSE06's gap of 9.8 eV, has (+3/+1) at 6.66 eV; (+1/0) not settled. That puts (+3/+1) 3.15 eV below HSE06's conduction-band bottom. Not all of that study's levels are settled.", "These further numbers aren't settled. By DD-RSH-CAM's own states, at +3 and +1, (+3/+1) lies 4.34 eV below the conduction-band bottom."], "on_the_method": {"known_error": "This sort of defect wasn't checked systematically, but donors' levels deeper than 0.1 eV were 0.4 eV from measured ones on average, and anion vacancies' 0.2 eV."}}, "run_times": {"this_property": ["Our DFT code, r²SCAN DFPT permittivity and Born charges with their ground state (56 atoms, 18 k-points, further k-points of its own for the field's response): 51 s on 16 vCPUs (Intel Xeon).", "Our DFT code, RPA@r²SCAN dielectric matrix at one q-point with its ground state (56 atoms, 2 k-points, 2,954 empty bands, 100 eV screening cutoff): 4.0 min on 16 vCPUs (Intel Xeon).", "Our DFT code, DD-RSH-CAM single point (56 atoms, 8 k-points): 2.4 min on 32 vCPUs (Intel Xeon).", "Our DFT code, DD-RSH-CAM's screened stand-in single point with band energies (56 atoms, 8 k-points, bands at 2 k-points): 1.9 min on 32 vCPUs (AMD EPYC).", "Our DFT code, r²SCAN single point (56 atoms, 18 k-points): 13 s on 16 vCPUs (Intel Xeon).", "Our DFT code, HSE06 single point with band energies (56 atoms, 8 k-points, bands at 2 k-points): 1.7 min on 32 vCPUs (AMD EPYC).", "Our DFT code, r²SCAN single point with band energies (56 atoms, 36 k-points, bands at 4 k-points): 33 s on 16 vCPUs (Intel Xeon).", "Our DFT code, r²SCAN DFPT Γ-point phonons, permittivity and Born charges with their ground state (56 atoms, 18 k-points, further k-points of its own for the field's response): 5.7 min on 16 vCPUs (Intel Xeon).", "pydefect, finite-size charge corrections, 13 runs: 2 s each on 4 vCPUs, summing to 26 s.", "Its runs, timed or not, include those on the perfect crystal, and the semilocal search for the defect's structures."]}}